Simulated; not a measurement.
{"material": "amorphous SiO₂/largely crystalline HfO₂ with an oxide layer of 75% Lu and 25% Al", "family": "dipole layers between amorphous silica and largely crystalline hafnia", "design": {"dopant": "Al", "codopant": "Lu", "share": 75}, "added_cations_1e14_per_cm2": {"Al": 1.81, "Lu": 5.44}, "method": "Learned potentials made this structure. NEP89 quenched the two films, and PET-MAD relaxed them, and then, with every mass set to 25 u, melted the middle of the stack at 5000 K, held it at 3200 K for 4.5 ps, cooled it to 1400 K in 9 ps and then to 100 K, and relaxed it. r²SCAN at 500 eV (PAW, Γ point, dipole correction) then relaxed it for up to 12 steps, towards 0.12 eV/Å. Atoms tagged 0 stayed where the potentials put them, and those tagged 2 moved as one body. The undoped stacks' and crystalline oxides' values were calculated beforehand in the DFT code, with the same PAW files. A threshold shift is the vacuum step of a blank, which is the same stack with a layer of HfO₂, less this stack's.", "check_against_measurements": "This method missed its check: for six elements, differences between mean shifts were 0.32 V off, where 0.25 was allowed and predicting no change gives 0.44. That supports a large change's direction, and not its size. The other quantities are unchecked. Measured with Al alone, in other stacks: +40 mV for each 10¹⁴/cm² (Suarez-Segovia et al., IEEE Electron Device Letters), and +0.12 V for 0.56 nm of its oxide (Zheng et al., IEEE Transactions on Electron Devices, 2022). No measured shift was compared for Lu.", "limits": "There is no silicon channel, gate metal or fixed charge, and the layer was put at the interface by hand. The potentials have no explicit long-range electrostatics. PET-MAD's energies favour large dipoles more than r²SCAN's do, so it probably exaggerates differences between layers. The slab's free faces can set its gap. The melt's height is fixed by an assumed volume for each oxide, which the added thickness mostly repeats.", "note": "This is one small glass. Its step scatters from glass to glass by 0.6 to 1.2 V, depending on the layer, so only the mean of many is a prediction. A state's shares are as the DFT code divides it among the atoms, and another division would give other shares.", "zero_of_the_shifts": "The blank only adds HfO₂ to HfO₂, which should shift nothing, yet its vacuum step lies 0.26 ± 0.05 V from that of the stack with no layer, for an unknown cause. So the zero of these shifts is unsure by about that much, and those from the blank were mostly more negative than the measured ones. This layer's mean shift is negative from the blank and positive from the stack with no layer, so the calculation doesn't show which way it moves a threshold.", "threshold_shift_of_all_cells_V": {"mean": -0.116, "standard_error": 0.075, "cells": 128, "mean_from_the_stack_with_no_layer": 0.149}, "r2SCAN": {"vacuum_step_hafnia_less_silica_eV": -1.11, "slab_gap_eV": 4.13, "highest_filled_state_shares": {"O": 0.84, "Si": 0.0, "Hf": 0.01, "Al": 0.0, "Lu": 0.15}, "lowest_empty_state_shares": {"O": 0.5, "Si": 0.01, "Hf": 0.45, "Al": 0.01, "Lu": 0.04}, "threshold_shift_V": 0.02, "largest_force_left_eV_per_angstrom": 0.079, "dopants": {"Al": {"effective_coordination_number": 3.92, "oxygen_bond_angstrom": 1.778, "share_of_its_oxygens_on_Si": 0.38, "share_of_its_oxygens_on_Hf": 0.62}, "Lu": {"effective_coordination_number": 4.76, "oxygen_bond_angstrom": 2.179, "share_of_its_oxygens_on_Si": 0.54, "share_of_its_oxygens_on_Hf": 0.46}}, "Si_O_Si_bridges": 40, "oxygens_on_one_Si": 16, "O_O_bonds": 0}, "structure_from_the_learned_potentials": {"cell_angstrom": [10.5, 10.5, 29.0], "elements": "O O O Si O O Si Si O O O O O O Si O O Si Si O O O Si O O Si Si Si Si O O O Si Si O O O O O O O O O Si O Si O O O O O O Si Si Si O Si O Si O Si O O Si O Si Si O O O O O O O Hf Hf O O O Hf O O O Hf O Hf Hf O O O O Hf O Hf O O Hf O Hf O Hf O O Hf O Hf O O O O O O Hf O O O O Hf Hf Hf O O O O O Hf O Hf O O O Hf Hf Hf O O Hf O Hf O O O O O O O Al Lu O Lu O Lu O O O O Lu Lu Al O O O O Lu", "tags": "01010100010011000111100111110000001010000111001100110011100000001111001121211112211112222111111121111222212212222111221122211112121121122122112111111111111111111111", "positions_angstrom": [[1.491, 1.993, 8.782], [1.939, 4.302, 9.996], [9.067, 2.102, 5.276], [5.488, 6.368, 12.015], [9.126, 8.83, 7.434], [0.912, 6.046, 11.589], [10.117, 4.784, 8.158], [3.852, 3.66, 6.445], [1.049, 8.034, 7.501], [4.656, 8.887, 10.148], [8.272, 7.332, 5.434], [5.706, 0.946, 8.003], [7.359, 1.876, 9.936], [0.189, 10.206, 8.841], [5.2, 6.271, 7.06], [8.322, 10.027, 5.239], [3.523, 3.583, 8.006], [1.019, 0.731, 9.756], [10.411, 2.031, 12.368], [0.275, 3.687, 12.11], [3.526, 8.494, 15.266], [2.605, 4.09, 5.533], [10.39, 8.672, 8.437], [2.302, 0.048, 10.379], [9.271, 7.349, 13.361], [0.157, 8.023, 13.708], [6.236, 9.002, 10.609], [0.624, 4.629, 10.837], [1.323, 4.971, 5.908], [8.034, 4.657, 5.63], [4.728, 7.453, 6.054], [4.507, 6.543, 8.507], [7.152, 0.854, 8.754], [3.943, 8.838, 6.35], [2.473, 7.541, 10.085], [4.949, 4.838, 6.356], [9.942, 4.735, 9.75], [9.481, 3.463, 7.454], [6.614, 1.457, 5.558], [8.233, 0.871, 7.536], [0.058, 4.29, 5.168], [7.113, 9.745, 9.436], [8.83, 4.822, 15.243], [3.765, 7.893, 9.174], [1.112, 4.947, 7.536], [1.286, 8.006, 5.888], [0.035, 1.38, 10.88], [3.11, 4.035, 12.619], [4.82, 10.1, 5.923], [6.773, 6.34, 7.321], [5.248, 2.389, 12.278], [10.396, 7.825, 9.837], [9.26, 3.594, 5.837], [5.319, 1.043, 6.413], [2.643, 3.067, 9.231], [5.197, 4.934, 11.249], [4.318, 3.594, 11.694], [9.29, 6.03, 7.519], [9.034, 8.709, 5.81], [0.013, 8.662, 5.16], [8.076, 6.075, 6.437], [2.578, 8.879, 5.5], [1.52, 6.485, 5.411], [8.101, 0.973, 5.913], [4.12, 6.993, 12.649], [1.083, 7.574, 10.943], [3.599, 10.123, 14.762], [0.907, 8.476, 12.282], [3.565, 8.89, 7.929], [4.25, 2.17, 6.017], [6.145, 10.142, 11.772], [0.023, 9.153, 14.927], [6.997, 5.381, 23.134], [5.93, 6.675, 16.041], [4.285, 5.618, 23.233], [6.788, 7.853, 17.522], [3.02, 8.8, 18.211], [5.466, 3.25, 19.636], [3.882, 4.686, 18.011], [4.402, 1.715, 23.273], [8.309, 0.266, 23.275], [0.159, 9.232, 17.51], [7.681, 4.071, 19.956], [9.786, 8.977, 19.579], [10.29, 4.408, 17.99], [7.066, 7.308, 22.447], [1.503, 3.574, 21.664], [5.363, 7.331, 23.666], [0.083, 3.498, 23.253], [3.193, 5.304, 15.175], [6.193, 6.051, 13.466], [9.085, 9.985, 16.482], [9.997, 1.226, 15.875], [4.431, 6.694, 14.656], [9.363, 1.849, 18.473], [7.11, 3.444, 17.473], [9.659, 9.088, 23.068], [8.252, 9.142, 18.355], [7.38, 1.889, 19.0], [10.388, 7.161, 19.638], [0.763, 1.78, 19.021], [8.126, 8.066, 23.84], [8.412, 6.191, 21.302], [9.275, 5.118, 22.827], [5.792, 1.965, 21.84], [4.253, 10.11, 19.24], [2.816, 2.124, 22.191], [4.995, 5.405, 21.418], [6.167, 0.378, 19.772], [2.431, 5.03, 22.67], [3.08, 0.007, 23.432], [8.584, 9.022, 21.358], [6.487, 3.886, 21.685], [2.88, 1.077, 19.728], [3.452, 9.512, 21.065], [0.657, 10.382, 19.847], [10.358, 6.778, 23.313], [4.274, 8.945, 22.903], [3.336, 6.84, 18.637], [3.66, 2.748, 18.767], [4.732, 3.665, 23.748], [5.593, 0.026, 23.393], [8.12, 3.305, 22.732], [7.92, 8.441, 15.874], [1.016, 3.426, 15.253], [9.34, 5.471, 19.462], [8.284, 1.417, 20.863], [9.486, 1.81, 22.61], [1.982, 2.366, 17.483], [0.307, 0.36, 23.22], [8.903, 1.945, 12.88], [1.604, 8.472, 16.274], [6.929, 0.125, 21.767], [6.16, 4.841, 18.522], [1.889, 6.685, 17.208], [2.978, 7.358, 23.129], [1.788, 0.228, 21.7], [3.397, 10.219, 13.208], [1.395, 6.836, 21.921], [5.9, 8.779, 21.5], [0.405, 1.924, 21.109], [0.08, 5.022, 21.18], [0.937, 8.804, 22.036], [5.368, 6.806, 18.732], [7.417, 0.812, 17.002], [4.652, 1.277, 17.824], [1.074, 1.554, 15.129], [9.104, 3.242, 16.451], [7.809, 6.166, 18.297], [3.996, 0.438, 11.456], [6.43, 7.443, 11.146], [1.606, 4.888, 13.742], [5.503, 9.356, 17.641], [3.715, 2.61, 10.411], [5.004, 0.268, 15.201], [1.927, 3.491, 19.706], [1.773, 4.508, 16.924], [7.132, 1.548, 11.935], [5.728, 0.374, 16.746], [1.012, 1.491, 13.381], [1.202, 7.045, 14.552], [2.247, 0.155, 15.584], [2.489, 6.555, 20.288], [7.905, 6.497, 14.668]]}, "structure_after_r2SCAN": {"cell_angstrom": [10.5, 10.5, 29.0], "elements": "O O O Si O O Si Si O O O O O O Si O O Si Si O O O Si O O Si Si Si Si O O O Si Si O O O O O O O O O Si O Si O O O O O O Si Si Si O Si O Si O Si O O Si O Si Si O O O O O O O Hf Hf O O O Hf O O O Hf O Hf Hf O O O O Hf O Hf O O Hf O Hf O Hf O O Hf O Hf O O O O O O Hf O O O O Hf Hf Hf O O O O O Hf O Hf O O O Hf Hf Hf O O Hf O Hf O O O O O O O Al Lu O Lu O Lu O O O O Lu Lu Al O O O O Lu", "tags": "01010100010011000111100111110000001010000111001100110011100000001111001121211112211112222111111121111222212212222111221122211112121121122122112111111111111111111111", "positions_angstrom": [[1.491, 1.993, 8.782], [1.979, 4.296, 9.994], [9.067, 2.102, 5.276], [5.779, 6.294, 11.876], [9.126, 8.83, 7.434], [0.976, 6.07, 11.56], [10.117, 4.784, 8.158], [3.852, 3.66, 6.445], [1.049, 8.034, 7.501], [4.763, 8.855, 10.12], [8.272, 7.332, 5.434], [5.706, 0.946, 8.003], [7.371, 1.82, 9.98], [0.197, 10.2, 8.858], [5.2, 6.271, 7.06], [8.322, 10.027, 5.239], [3.523, 3.583, 8.006], [1.068, 0.715, 9.748], [10.59, 2.032, 12.384], [0.386, 3.691, 12.106], [4.012, 8.559, 15.095], [2.605, 4.09, 5.533], [10.39, 8.672, 8.437], [2.393, 0.05, 10.301], [9.569, 7.579, 13.249], [0.494, 8.161, 13.614], [6.371, 8.946, 10.525], [0.669, 4.642, 10.831], [1.323, 4.971, 5.908], [8.034, 4.657, 5.63], [4.728, 7.453, 6.054], [4.507, 6.543, 8.507], [7.152, 0.854, 8.754], [3.943, 8.838, 6.35], [2.53, 7.513, 10.032], [4.949, 4.838, 6.356], [9.972, 4.738, 9.757], [9.481, 3.463, 7.454], [6.614, 1.457, 5.558], [8.233, 0.871, 7.536], [0.058, 4.29, 5.168], [7.156, 9.729, 9.327], [9.47, 4.969, 14.962], [3.816, 7.898, 9.161], [1.112, 4.947, 7.536], [1.286, 8.006, 5.888], [0.113, 1.346, 10.906], [3.309, 4.067, 12.517], [4.82, 10.1, 5.923], [6.773, 6.34, 7.321], [5.397, 2.343, 12.183], [10.426, 7.817, 9.832], [9.26, 3.594, 5.837], [5.319, 1.043, 6.413], [2.659, 3.056, 9.229], [5.428, 4.861, 11.136], [4.494, 3.566, 11.601], [9.29, 6.03, 7.519], [9.034, 8.709, 5.81], [0.013, 8.662, 5.16], [8.076, 6.075, 6.437], [2.578, 8.879, 5.5], [1.52, 6.485, 5.411], [8.101, 0.973, 5.913], [4.459, 6.969, 12.549], [1.16, 7.585, 10.886], [4.078, 10.183, 14.595], [1.186, 8.564, 12.164], [3.565, 8.89, 7.929], [4.25, 2.17, 6.017], [6.34, 10.046, 11.719], [0.468, 9.313, 14.794], [7.599, 5.499, 22.92], [6.412, 6.71, 15.886], [4.887, 5.736, 23.019], [7.336, 7.963, 17.352], [3.581, 8.914, 18.023], [6.065, 3.334, 19.399], [4.47, 4.801, 17.801], [5.004, 1.833, 23.059], [8.911, 0.384, 23.061], [0.687, 9.351, 17.348], [8.263, 4.197, 19.737], [10.37, 9.095, 19.37], [10.84, 4.552, 17.775], [7.668, 7.426, 22.233], [2.105, 3.692, 21.45], [5.965, 7.449, 23.452], [0.685, 3.616, 23.039], [3.567, 5.386, 15.008], [6.571, 6.011, 13.289], [9.584, 10.08, 16.308], [10.54, 1.323, 15.812], [4.861, 6.724, 14.531], [9.925, 2.008, 18.299], [7.682, 3.582, 17.241], [10.261, 9.207, 22.854], [8.794, 9.244, 18.177], [7.942, 2.018, 18.787], [10.96, 7.284, 19.436], [1.331, 1.877, 18.811], [8.727, 8.184, 23.626], [9.014, 6.309, 21.088], [9.877, 5.236, 22.613], [6.394, 2.083, 21.626], [4.833, 10.226, 19.029], [3.418, 2.243, 21.977], [5.597, 5.523, 21.204], [6.745, 0.496, 19.556], [3.033, 5.149, 22.456], [3.682, 0.125, 23.218], [9.186, 9.14, 21.144], [7.089, 4.005, 21.471], [3.48, 1.198, 19.536], [4.049, 9.629, 20.853], [1.244, 10.494, 19.644], [10.96, 6.896, 23.099], [4.876, 9.063, 22.689], [3.912, 6.957, 18.424], [4.243, 2.848, 18.552], [5.334, 3.784, 23.534], [6.195, 0.144, 23.179], [8.722, 3.423, 22.518], [8.404, 8.523, 15.695], [1.464, 3.495, 15.149], [9.91, 5.592, 19.26], [8.87, 1.539, 20.653], [10.088, 1.928, 22.396], [2.564, 2.449, 17.281], [0.909, 0.478, 23.006], [9.1, 1.902, 12.962], [2.094, 8.567, 16.122], [7.531, 0.243, 21.553], [6.724, 4.962, 18.296], [2.425, 6.8, 17.035], [3.58, 7.476, 22.915], [2.39, 0.347, 21.486], [3.733, 10.264, 13.066], [1.997, 6.954, 21.707], [6.502, 8.897, 21.286], [1.002, 2.045, 20.892], [0.673, 5.129, 20.957], [1.539, 8.923, 21.822], [5.933, 6.934, 18.562], [7.943, 0.918, 16.78], [5.206, 1.384, 17.581], [1.578, 1.635, 15.018], [9.687, 3.388, 16.235], [8.378, 6.289, 18.096], [4.174, 0.433, 11.25], [6.644, 7.378, 10.949], [1.856, 5.006, 13.65], [6.049, 9.464, 17.42], [3.799, 2.603, 10.35], [5.516, 0.318, 14.961], [2.512, 3.612, 19.476], [2.332, 4.606, 16.786], [7.297, 1.449, 12.005], [6.262, 0.467, 16.51], [1.295, 1.53, 13.293], [1.537, 7.158, 14.425], [2.765, 0.242, 15.454], [3.078, 6.666, 20.072], [8.293, 6.548, 14.506]]}, "run_times": ["melt and quench of 2 cells with the learned potential PET-MAD, 64 runs (164 atoms): 2,341 to 5,345 s each on 4 vCPUs (AMD EPYC, Intel Xeon).", "r²SCAN relaxation, 128 runs (164 atoms): 129 to 1,800 s each on 16 vCPUs (AMD EPYC, Intel Xeon).", "HSE06 single point, 4 runs (164 atoms): 453 to 1,175 s each on 16 vCPUs (AMD EPYC, Intel Xeon)."]}